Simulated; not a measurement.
{"formula": "SbOF", "space_group": "Pnma", "property": "Mössbauer parameters", "of": {"nucleus": "121Sb"}, "method": {"name": "r²SCAN+rVV10", "program": "dft", "known_error": "In our tests its isomer shifts missed 16 measured ones by 0.5 mm/s on average, and its quadrupole couplings missed 83 measured ones of various elements, three of them Sb's, by 10% in the median."}, "notes": ["The parameters are for atoms at rest. The coupling is eQVzz, for a tabulated quadrupole moment Q of −543 mb (Stone, IAEA, INDC(NDS)-0833, 2021).", "The isomer shift is against InSb, from the density at the nucleus by a straight line that is fitted to measured shifts. In our tests that line put InSb itself at +0.47 mm/s, and not at zero. How well it ranks similar crystals hasn't been tested.", "Spin–orbit coupling is left out, which can move the gradients at and beside Sb. In our tests it moved some heavy elements' by next to nothing, and Bi's in Bi₂Se₃ by over half.", "The remaining notes are on the crystal's structure and ground state.", "The gap in r²SCAN+rVV10 is typically 20 to 30% too narrow, by our tests."], "values": {"sites": {"Sb": {"isomer_shift_mm_per_s": -4.54, "quadrupole_coupling_mm_per_s": 16.72, "Vzz_1e21_V_per_m2": -38.1, "asymmetry": 0.16, "Vzz_axis": "along c"}}}, "structure": {"cell": {"a": 8.86, "b": 4.074, "c": 5.361}, "sites": [["Sb", "4c", 0.0718, 0.25, 0.2188], ["O", "4c", 0.4426, 0.25, 0.5891], ["F", "4c", 0.2666, 0.25, 0.0428]], "relaxed_in": "r²SCAN+rVV10", "starting_structure": "a measured one from the Crystallography Open Database"}, "ground_state": {"method": "r²SCAN+rVV10", "program": "dft", "energy_above_hull_meV_per_atom": 0, "magnetic_order": "none"}, "notes_on_the_results": {"notes": ["By Löwdin's projections, Sb's valence shell holds 1.72 s and 1.78 p electrons, of which the p orbital along the axis of Vzz holds 0.80 electrons, and the two across it 0.49 each on average. These counts move charge from anions to cations, so they compare only between sites with like neighbours, and to about 0.03 electron. They can explain a change of tens of percent in a gradient, but no smaller one. In a few test crystals an s electron was worth about −19 mm/s of shift, and a p electron +1."]}, "run_times": {"this_property": ["r²SCAN+rVV10 single point with electric field gradients (12 atoms, 180 k-points): 18 s on 4 vCPUs (AMD EPYC).", "r²SCAN+rVV10 single point (12 atoms, 180 k-points): 21 s on 4 vCPUs (AMD EPYC).", "Together these used 2.6 vCPU-minutes."]}}